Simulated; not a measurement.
{"formula": "ScGe3", "space_group": "Pm-3m", "property": "optical response and colour of a metal", "method": {"name": "r²SCAN", "program": "dft", "known_error": "In our tests on 21 metals, its reflectance near 633 nm missed the measured one by 4 percentage points in the median, but by 19 to 28 in copper, TiN and AuAl₂, and in an earlier test by 38 in VN."}, "notes": ["The spectrum is that of independent particles, without local fields or spin–orbit coupling. The free electrons' damping isn't calculated, but taken as 0.1 eV. The transitions between bands are smeared by 0.1 eV, and their lifetimes, which would smooth peaks and dips, are left out.", "A reflectance is a flat surface's at normal incidence, and the colour is that of its mirror reflection in daylight. They and ε are means over polarisations. The film is free-standing and has that mean ε, and the sunlight is AM1.5G. The sphere is far smaller than the wavelength, and a value for a range is a mean over photon energy.", "The lowest plasmon is taken as the first energy at which ε₁ rises through zero with an ε₂ under 2, or under 5 if that zero is sharp. The strongest peak of energy loss can lie far higher. Over 8 eV ε₁ often grazes zero, so the plasmon can be many eV wide, and another zero could have counted. Its energy hasn't been tested against measurement."], "caution": "The crystal's structure or ground state is in some doubt; see the notes after the results.", "structure": {"cell": {"a": 4.164}, "sites": [["Sc", "1a", 0, 0, 0], ["Ge", "3c", 0, 0.5, 0.5]], "relaxed_in": "r²SCAN", "starting_structure": "a calculated one from the Alexandria database"}, "values": {"unscreened_plasma_energy_of_free_electrons_eV": 8.57, "lowest_plasmon_eV": 16.65, "interband_onset_eV": null, "reflectance_percent": {"450 nm": 72, "550 nm": 73, "633 nm": 77, "650 nm": 76}, "permittivity_at_633_nm": {"ε1": -26, "ε2": 32}, "interband_ε2": {"0.5 eV": 95, "0.75 eV": 43, "1 eV": 36, "1.25 eV": 50, "1.5 eV": 43, "2 eV": 29, "3 eV": 17, "5 eV": 7.3}, "plasmonic_quality_−ε1/ε2_at_633_nm": 0.81, "colour_CIELAB": {"L*": 89, "a*": 2, "b*": 2, "C*": 3}, "sunlight_absorbed_by_an_opaque_piece_percent": 23, "daylight_through_a_10_nm_film_percent": 13, "absorption_of_a_small_sphere_in_water_um2_per_um3": {"400 to 700 nm": 8.7, "700 to 1350 nm": 2.3}, "mean_interband_ε2_from_800_to_2500_nm": 48}, "ground_state": {"method": "r²SCAN", "program": "dft", "energy_above_hull_meV_per_atom": 227, "magnetic_order": "none"}, "notes_on_the_results": {"notes": ["With the transitions between bands, the lowest plasmon lies at 16.65 eV, where the mean ε₁ rises through zero and ε₂, with the free electrons' part, is 0.11.", "Up to 8 eV, the mean ε₂ of the transitions between bands has a local peak of 51 at 1.2 eV. It is already over 1 at 0.3 eV, the lowest energy that is looked at, so no onset is given. A clear window, in which it stays under 1 just above the plasmon, is looked for only where the plasmon lies under 5 eV.", "The absorption of a small sphere of it in water has no strong, clear peak between 0.5 and 5 eV, but rises to 59 μm² per μm³ by 5 eV. The sphere's plasmon needs ε₁ near −3.5 and a small ε₂.", "The remaining notes are on the crystal's structure and ground state.", "Another structure of this formula, one built by analogy with a form of YGe₃, in space group Cmcm, lies 164 meV per atom below the crystal."]}, "run_times": {"this_property": ["r²SCAN single point with independent-particle optics (4 atoms, 864 k-points, 55 bands, k·p interpolation between the k-points): 23 s on 4 vCPUs (AMD EPYC)."]}}